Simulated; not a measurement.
{"formula": "C18H20N2Se2", "space_group": "P-1", "property": "spin–orbit splittings at the band edges", "method": {"name": "r²SCAN with spin–orbit coupling", "program": "dft", "known_error": "In our tests on 11 semiconductors with no atom heavier than tellurium, r²SCAN's split-off energies were typically 5% under the measured ones (in Carrier and Wei, arXiv:cond-mat/0403409), while its gaps are usually too narrow, and its spin splittings have had only one test against measurement (Sakano et al., arXiv:1205.3005)."}, "notes": ["The bands, and so the gap, were made self-consistent with spin–orbit coupling, with no atom moved.", "The crystal has an inversion, which with time reversal keeps every level twofold, so no band's spins are split.", "Coordinates of k are in the reciprocal axes of the conventional cell.", "The remaining notes are on the crystal's structure and ground state.", "In a crystal of molecules, the gap in r²SCAN+rVV10 was typically 35 to 45% narrower than by G₀W₀ in our tests."], "values": {"r²SCAN_gap_without_the_coupling_eV": 2.37, "r²SCAN_gap_with_the_coupling_eV": 2.37, "valence_top_at": "zone-boundary point k = (0.5, 0, −0.5)", "conduction_bottom_at": "near k = (0.4, 0.1, 0.04)", "valence_spin_splitting_meV": 0, "valence_spin_splitting_coefficient_α_eV_Å": 0, "conduction_spin_splitting_meV": 0, "conduction_spin_splitting_coefficient_α_eV_Å": 0}, "structure": {"cell": {"a": 4.8, "b": 7.13, "c": 12.15, "alpha": 77.32, "beta": 89.15, "gamma": 82.04}, "sites": [["C", "2i", 0.0009, 0.3157, 0.1923], ["C", "2i", 0.1054, 0.8237, 0.7223], ["C", "2i", 0.1198, 0.4895, 0.8243], ["C", "2i", 0.1621, 0.1925, 0.565], ["C", "2i", 0.228, 0.268, 0.1186], ["C", "2i", 0.3298, 0.7631, 0.6582], ["C", "2i", 0.3448, 0.431, 0.7614], ["C", "2i", 0.4491, 0.5696, 0.678], ["C", "2i", 0.4505, 0.9376, 0.9621], ["H", "2i", 0.0305, 0.3829, 0.8879], ["H", "2i", 0.0759, 0.3457, 0.5419], ["H", "2i", 0.1344, 0.1252, 0.4943], ["H", "2i", 0.2584, 0.0154, 0.9165], ["H", "2i", 0.3014, 0.3925, 0.0606], ["H", "2i", 0.3834, 0.1784, 0.5887], ["H", "2i", 0.4165, 0.867, 0.593], ["H", "2i", 0.3738, 0.4723, 0.3722], ["H", "2i", 0.436, 0.2797, 0.7762], ["H", "2i", 0.3979, 0.8009, 0.0148], ["N", "2i", 0.3348, 0.0942, 0.1188], ["Se", "2i", 0.0588, 0.9112, 0.3047]], "relaxed_in": "r²SCAN+rVV10", "starting_structure": "a measured one from the Crystallography Open Database"}, "ground_state": {"method": "r²SCAN+rVV10", "program": "dft", "energy_above_hull_meV_per_atom": 190, "magnetic_order": "none"}, "notes_on_the_results": {"notes": ["Without the coupling, neither edge is a threefold level that lies clear of the other bands, so no split-off energy is given.", "The remaining notes are on the crystal's structure and ground state.", "Its volume ends 7% smaller than in the measured structure from which it began. The calculation leaves out thermal and zero-point expansion."]}, "run_times": {"this_property": ["r²SCAN single point, 2 runs (42 atoms): 6 s (24 k-points) and 17 s (120 k-points) on 16 vCPUs (AMD EPYC).", "r²SCAN single point with band energies, 3 runs (42 atoms, 24 k-points): from 12 s (bands at 48 k-points) to 17 s (bands at 109 k-points) on 16 vCPUs (AMD EPYC), summing to 44 s.", "r²SCAN+SOC single point with band energies (42 atoms, 24 k-points, with a search for the band edges over many further k-points): 20 s on 16 vCPUs (AMD EPYC).", "Together these used 23 vCPU-minutes."]}}